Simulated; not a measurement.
{"series": "F beside W on the Ga site of amorphous InGaZnO₄ in a stack of amorphous Al₂O₃ on amorphous InGaZnO₄, by its depth at interface 1, amorphous InGaZnO₄ under amorphous Al₂O₃", "what_changes": "its depth, and with it the local bonds and strain, which differ from site to site", "about": "These values are gathered from the members' own records, and the series may have further members that aren't given here. A pair of members is compared in the methods that have both. The methods disagree on it if two put it in opposite orders, each by more than any stated margin, and it's otherwise too close to tell if one is within that margin. Signs are counted likewise. A percentage is null where the mean size is within the margin. Agreement between methods doesn't show that they're right.", "quantities": [{"quantity": "the binding energy against the free atoms or radicals, in eV, with the Fermi level at mid-gap in amorphous InGaZnO₄", "methods_and_checks": ["Plane-wave PAW DFT, with waves that fade out about a cutoff of 510 eV and end at 561, the one k-point (¼, ¼, ¼) and 0.01 eV of Gaussian smearing. The meta-GGA r²SCAN and the screened hybrid HSE06 each relaxed all the atoms, at a fixed lattice. The learned potential PET-MAD proposed the forms. Each defect is in its lowest held charge, and a group such as OH is whole unless a note says otherwise. A layer's band edges are calculated apart, in the same functional on a k-mesh, and lined up by the potential at its inner atoms. They are the bulk material's, and lack a thin layer's confinement, though a monolayer's are those of the lone sheet. A crystal's have r²SCAN's shift from spin–orbit coupling, which nothing else has, and a glass's lie in the tails of its bands. Against 10 measured activation energies of H₂'s reaction with dangling bonds and of the H's loss, with zero-point terms, HSE06 was 0.35 eV off on average (16% of their size). That missed our marks, but beat predicting no change between like cases. The others' mean misses were: HISS 0.36 eV (17%), r²SCAN 0.39 eV (18%). At the Si and Ge of a channel, its barriers counted from H₂ in the gas were on average 0.33 eV too low (21%), and its energies to free an H atom 0.48 eV too high (18%). Some of the measured barriers count from H₂ dissolved in the oxide, which could move that first error by 0.1 eV (6%) either way. Those are all in Si, SiGe, SiC or SiO₂, and no other material's, passivant's or step's energy was checked. r²SCAN's anharmonic X–H stretches were on average 2.6% from 12 measured ones, some of them on free surfaces. That failed our check, as it did no better between like cases than predicting no change. Against 10 measured levels of dangling bonds at Si and SiC under SiO₂, HSE06 was 0.58 eV off on average (28% of the gap). That failed our check, as it did no better between like cases than predicting no change. On Si its +1/0 levels were on average 0.31 eV too low (28%), and its 0/−1 levels 0.13 eV too high (12%). On SiC those of a C adatom over a second-layer C, which may not be the measured centre, were 2.01 eV too high (62%). Against 46 measured levels of main-group defects in bulk crystals, placed in the middle of such stacks' channels, HSE06 gave a value for 43, and was 0.13 eV off on average (7% of the gap). That missed our marks, but beat predicting no change between like cases. Against 24 measured levels of transition metals placed likewise, HSE06 was 0.18 eV off on average (13% of the gap). That passed our check. Against 9 measured levels in insulators, which are less surely assigned, HSE06 gave a value for 7, and was 0.54 eV off on average (8% of the insulator's calculated gap), mostly too low. That missed our marks, but beat predicting no change between like cases. Against 36 measured valence offsets at insulators, HSE06 was 0.73 eV off on average (36% of their size), mostly too low. That missed our marks, but beat predicting no change between like cases. HSE06's isotropic hyperfine couplings were a median of 22% from 9 measured ones. That missed our marks, but beat predicting no change between like cases. For amorphous Al₂O₃ on amorphous InGaZnO₄, the HSE06 barrier for holes from amorphous InGaZnO₄ into amorphous Al₂O₃, as a mean over its interfaces, is 1.21 eV (127%) under one laboratory's measurement, and has the opposite sign, so which side's band edge is the higher is probably wrong here."], "members": [{"member": "at a depth of 0.5 Å (Ga14, which was bonded to four O)", "note": "At mid-gap HSE06 has the charge +3 when bare, and +2 with the passivant. Bare: In HSE06's charge +3 the stack has rebonded well beyond the defect, and an atom over 5 Å away has moved by over 1 Å. Its energy and levels include that rearrangement. With the passivant: In HSE06 these atoms have left their sites in the clean stack, by up to 5.1 Å: in charge +2 and +1, O260. The energies and levels of such a charge include that rearrangement."}, {"member": "at a depth of 2.4 Å (Ga3, which was bonded to five O)", "note": "At mid-gap HSE06 has the charge +3 when bare, and +2 with the passivant. With the passivant: In HSE06 these atoms have left their sites in the clean stack, by up to 1.6 Å: in charge +2, Ga6. The energies and levels of such a charge include that rearrangement.", "HSE06": 4.38, "HISS": 4.62, "r²SCAN": 5.03}, {"member": "at a depth of 6.7 Å (Ga1, which was bonded to four O)", "note": "At mid-gap HSE06 has the charge +3 when bare, and +2 with the passivant. Bare: In HSE06's charge +3 the stack has rebonded well beyond the defect, and an atom over 5 Å away has moved by over 1 Å. Its energy and levels include that rearrangement. With the passivant: In HSE06 these atoms have left their sites in the clean stack, by up to 2.7 Å: in charge +2, Ga2, Ga7, Zn41, O72 and O102. The energies and levels of such a charge include that rearrangement. With the passivant: In HSE06's charge +2 the stack has rebonded well beyond the defect, and an atom over 5 Å away has moved by over 1 Å. Its energy and levels include that rearrangement."}]}, {"quantity": "the energy that passivation takes up, in eV, with atoms exchanged with their elements and the Fermi level at mid-gap in amorphous InGaZnO₄", "methods_and_checks": ["Plane-wave PAW DFT, with waves that fade out about a cutoff of 510 eV and end at 561, the one k-point (¼, ¼, ¼) and 0.01 eV of Gaussian smearing. The meta-GGA r²SCAN and the screened hybrid HSE06 each relaxed all the atoms, at a fixed lattice. The learned potential PET-MAD proposed the forms. Each defect is in its lowest held charge, and a group such as OH is whole unless a note says otherwise. A layer's band edges are calculated apart, in the same functional on a k-mesh, and lined up by the potential at its inner atoms. They are the bulk material's, and lack a thin layer's confinement, though a monolayer's are those of the lone sheet. A crystal's have r²SCAN's shift from spin–orbit coupling, which nothing else has, and a glass's lie in the tails of its bands. Against 10 measured activation energies of H₂'s reaction with dangling bonds and of the H's loss, with zero-point terms, HSE06 was 0.35 eV off on average (16% of their size). That missed our marks, but beat predicting no change between like cases. The others' mean misses were: HISS 0.36 eV (17%), r²SCAN 0.39 eV (18%). At the Si and Ge of a channel, its barriers counted from H₂ in the gas were on average 0.33 eV too low (21%), and its energies to free an H atom 0.48 eV too high (18%). Some of the measured barriers count from H₂ dissolved in the oxide, which could move that first error by 0.1 eV (6%) either way. Those are all in Si, SiGe, SiC or SiO₂, and no other material's, passivant's or step's energy was checked. r²SCAN's anharmonic X–H stretches were on average 2.6% from 12 measured ones, some of them on free surfaces. That failed our check, as it did no better between like cases than predicting no change. Against 10 measured levels of dangling bonds at Si and SiC under SiO₂, HSE06 was 0.58 eV off on average (28% of the gap). That failed our check, as it did no better between like cases than predicting no change. On Si its +1/0 levels were on average 0.31 eV too low (28%), and its 0/−1 levels 0.13 eV too high (12%). On SiC those of a C adatom over a second-layer C, which may not be the measured centre, were 2.01 eV too high (62%). Against 46 measured levels of main-group defects in bulk crystals, placed in the middle of such stacks' channels, HSE06 gave a value for 43, and was 0.13 eV off on average (7% of the gap). That missed our marks, but beat predicting no change between like cases. Against 24 measured levels of transition metals placed likewise, HSE06 was 0.18 eV off on average (13% of the gap). That passed our check. Against 9 measured levels in insulators, which are less surely assigned, HSE06 gave a value for 7, and was 0.54 eV off on average (8% of the insulator's calculated gap), mostly too low. That missed our marks, but beat predicting no change between like cases. Against 36 measured valence offsets at insulators, HSE06 was 0.73 eV off on average (36% of their size), mostly too low. That missed our marks, but beat predicting no change between like cases. HSE06's isotropic hyperfine couplings were a median of 22% from 9 measured ones. That missed our marks, but beat predicting no change between like cases. For amorphous Al₂O₃ on amorphous InGaZnO₄, the HSE06 barrier for holes from amorphous InGaZnO₄ into amorphous Al₂O₃, as a mean over its interfaces, is 1.21 eV (127%) under one laboratory's measurement, and has the opposite sign, so which side's band edge is the higher is probably wrong here."], "members": [{"member": "at a depth of 0.5 Å (Ga14, which was bonded to four O)", "note": "At mid-gap HSE06 has the charge +3 when bare, and +2 with the passivant. Bare: In HSE06's charge +3 the stack has rebonded well beyond the defect, and an atom over 5 Å away has moved by over 1 Å. Its energy and levels include that rearrangement. With the passivant: In HSE06 these atoms have left their sites in the clean stack, by up to 5.1 Å: in charge +2 and +1, O260. The energies and levels of such a charge include that rearrangement."}, {"member": "at a depth of 2.4 Å (Ga3, which was bonded to five O)", "note": "At mid-gap HSE06 has the charge +3 when bare, and +2 with the passivant. With the passivant: In HSE06 these atoms have left their sites in the clean stack, by up to 1.6 Å: in charge +2, Ga6. The energies and levels of such a charge include that rearrangement.", "HSE06": -3.6, "HISS": -3.97, "r²SCAN": -4.18}, {"member": "at a depth of 6.7 Å (Ga1, which was bonded to four O)", "note": "At mid-gap HSE06 has the charge +3 when bare, and +2 with the passivant. Bare: In HSE06's charge +3 the stack has rebonded well beyond the defect, and an atom over 5 Å away has moved by over 1 Å. Its energy and levels include that rearrangement. With the passivant: In HSE06 these atoms have left their sites in the clean stack, by up to 2.7 Å: in charge +2, Ga2, Ga7, Zn41, O72 and O102. The energies and levels of such a charge include that rearrangement. With the passivant: In HSE06's charge +2 the stack has rebonded well beyond the defect, and an atom over 5 Å away has moved by over 1 Å. Its energy and levels include that rearrangement."}]}]}